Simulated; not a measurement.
{"material": "amorphous Ge₄₁As₂₁Te₂₂Se₁₆", "family": "infrared chalcogenide glasses", "design": {"base": "Ge", "second": "Se", "second_percent": 16, "third": "Te", "third_percent": 22, "fourth": "As", "fourth_percent": 21}, "nominal_atomic_percent": {"As": 21.0, "Ge": 41.0, "Se": 16.0, "Te": 22.0}, "method": "One cell of this glass, which learned potentials quenched from the melt and DFT then relaxed. One cell's values scatter about the glass's. The melts were cooled under a load, which was chosen to bring six trial glasses near their measured densities. So fast a quench leaves more disorder than a real glass has, and the composition may really crystallise or unmix. VASP then calculated the cells in r²SCAN+rVV10 at one k-point, without spin. A cell counts as relaxed if no force is over 0.15 eV/Å. A learned potential proposes how the ions follow a strain or a field, and directions in which it slides are pinned. That can leave one cell's modulus a fifth too high. The moduli are Voigt's averages, an upper bound. Neighbours are counted within 0.4 Å of the sum of their covalent radii but not across four-membered rings, and their means are over the atoms. The mean bond length averages each kind of bond's median. The formation energy is from the elements' crystals and molecules, whose runs had their own cutoff and k-meshes, with no correction. The electrons' responses are plain r²SCAN's. The spectrum is of independent electrons on a finer mesh, with the empty bands raised by HSE06's shift. Tauc's line is fitted where α is 100,000 to 400,000 per cm. The index is at 1550 nm, from that spectrum alone. The index leaves out the defects' absorption, below the Tauc gap or under 0.25 eV in r²SCAN. A nearly gapless cell's index can be a fifth from the others'.", "check_against_measurements": {"summary": "Against measurements on chalcogenide films and glasses, this method's mean error, and its root-mean-square error in a change, were: density 3% low and 4% (32 cases, and 1 with no value); Young's modulus 14% low and 20% (32 cases); index 7% high and 11% (18 cases); dielectric constant κ 4% high and 24% (8 cases, and 2 with no value); Tauc gap 22% low and 29% (27 cases). Over amorphous materials of all sorts, they were 1% high and 2% for 50 bond lengths, and 1% high and 13% for 53 coordination numbers. Between like materials the Tauc gap did no better than predicting no change. There were too few cases to judge dielectric constant κ. No formation energy or thermal conductivity was compared.", "properties": {"density": {"bar": "met", "least_change_taken_as_resolved": "10%"}, "Young's modulus": {"bar": "missed, with an error in a change of 20%, against a bar of 13% and 44% for predicting no change", "least_change_taken_as_resolved": "22%"}, "refractive index": {"bar": "missed, with an error in a change of 11%, against a bar of 3.5% and 22% for predicting no change", "least_change_taken_as_resolved": "13%"}, "mean bond length": {"bar": "missed, with an error in a change of 2.7% among films, against a bar of 2% and 22% for predicting no change", "least_change_taken_as_resolved": "4%"}, "mean coordination number": {"bar": "missed, with an error in a change of 13% (15% among films), against a bar of 10% and 69% for predicting no change", "least_change_taken_as_resolved": "17%"}}, "failed": {"Tauc gap, between like materials": "an error in a change of 29%, against a bar of 9% and 24% for predicting no change"}}, "atoms_in_the_cell": {"As": 20, "Ge": 40, "Se": 16, "Te": 22}, "density_g_per_cm3": 5.07, "youngs_modulus_gpa": 29.373, "mean_coordination": 3.061, "mean_bond_length_angstrom": 2.529, "formation_energy_ev_per_atom": 0.024, "bulk_modulus_gpa": 23.335, "shear_modulus_gpa": 11.383, "failures": [], "structure_from_the_learned_potential": {"cubic_cell_side_angstrom": 14.125, "positions_angstrom": {"As": [[11.605, 12.287, 12.103], [1.22, 12.224, 4.926], [4.655, 13.313, 5.123], [11.078, 6.775, 12.914], [2.812, 12.449, 12.65], [5.97, 10.319, 10.846], [2.564, 13.002, 9.019], [9.857, 3.867, 0.889], [0.277, 0.365, 0.006], [2.137, 0.822, 7.555], [0.254, 6.748, 8.2], [5.857, 10.053, 8.314], [9.08, 4.019, 10.818], [2.958, 2.056, 11.495], [6.153, 1.546, 8.207], [5.672, 12.485, 8.1], [0.57, 1.436, 11.883], [14.008, 10.576, 6.116], [13.745, 2.889, 9.475], [6.291, 2.987, 13.39]], "Ge": [[9.128, 8.293, 12.576], [10.337, 5.294, 3.013], [8.235, 4.468, 13.153], [5.727, 3.937, 8.197], [10.888, 6.267, 5.598], [0.55, 13.532, 10.392], [13.365, 5.24, 9.944], [13.087, 9.821, 2.105], [12.88, 2.969, 7.201], [0.913, 7.889, 12.302], [11.694, 10.54, 13.914], [3.423, 10.914, 4.898], [4.8, 12.869, 14.062], [12.006, 0.103, 13.565], [10.935, 5.692, 10.694], [7.188, 6.746, 12.977], [3.849, 9.239, 13.987], [12.077, 3.734, 13.679], [13.858, 8.897, 4.304], [2.793, 6.226, 4.474], [10.89, 12.25, 9.386], [6.846, 12.479, 5.897], [6.667, 11.674, 1.851], [9.244, 8.635, 4.577], [13.132, 6.572, 4.576], [0.809, 5.618, 5.926], [11.799, 11.551, 5.527], [11.936, 0.692, 7.278], [5.741, 4.283, 5.728], [2.112, 2.663, 9.219], [3.705, 10.366, 11.758], [3.768, 13.888, 10.941], [7.374, 1.467, 3.454], [8.379, 1.939, 6.893], [7.273, 5.316, 9.624], [8.915, 1.666, 1.453], [10.135, 7.465, 9.167], [5.568, 13.905, 2.905], [4.376, 1.17, 6.559], [3.861, 4.931, 0.556]], "Se": [[8.505, 0.011, 5.175], [9.284, 10.131, 14.05], [5.782, 6.567, 11.064], [7.764, 3.577, 4.604], [5.958, 3.878, 1.46], [1.635, 8.445, 0.365], [10.961, 4.375, 7.221], [11.244, 1.899, 12.262], [4.191, 10.964, 1.577], [4.039, 2.867, 4.908], [11.991, 13.914, 5.107], [9.278, 9.33, 10.388], [2.416, 4.874, 2.547], [13.888, 11.69, 11.695], [7.521, 0.975, 13.773], [13.184, 13.083, 8.453]], "Te": [[2.254, 8.637, 3.625], [0.719, 5.323, 12.11], [2.139, 8.938, 10.257], [8.173, 6.751, 7.639], [12.515, 8.748, 11.933], [0.484, 3.11, 5.331], [0.435, 12.038, 2.418], [9.908, 0.635, 8.918], [3.687, 0.682, 1.391], [10.645, 13.887, 1.638], [12.78, 6.004, 2.077], [13.897, 2.609, 1.195], [12.144, 8.163, 7.6], [5.283, 6.702, 5.021], [3.449, 9.624, 7.297], [6.862, 10.279, 4.391], [6.37, 12.952, 10.703], [5.432, 7.323, 0.801], [9.898, 10.959, 7.165], [3.314, 4.869, 8.56], [10.755, 10.609, 3.323], [8.681, 7.23, 2.399]]}}, "structure_relaxed_by_dft": {"cubic_cell_side_angstrom": 14.054, "positions_angstrom": {"As": [[11.547, 12.026, 12.512], [1.343, 12.145, 5.253], [4.658, 13.269, 4.978], [10.922, 6.807, 12.823], [2.875, 12.34, 12.566], [6.06, 10.27, 10.843], [2.401, 12.858, 8.944], [9.903, 3.95, 0.66], [0.4, 0.35, 0.113], [1.989, 0.772, 7.498], [0.153, 6.761, 8.106], [6.066, 9.899, 8.3], [8.96, 3.939, 10.676], [2.962, 1.98, 11.443], [5.984, 1.482, 8.195], [5.695, 12.299, 8.0], [0.573, 1.39, 11.913], [13.958, 10.381, 6.064], [13.648, 2.891, 9.478], [6.293, 2.854, 13.363]], "Ge": [[8.909, 8.284, 12.481], [10.366, 5.265, 2.827], [8.163, 4.424, 12.983], [5.58, 3.872, 8.124], [10.787, 6.294, 5.538], [0.463, 13.344, 10.503], [13.253, 5.249, 9.906], [13.225, 10.327, 2.011], [12.839, 2.909, 7.185], [0.818, 7.893, 12.196], [11.324, 10.013, 14.047], [3.468, 10.78, 4.96], [4.825, 12.794, 14.023], [12.037, 14.048, 13.787], [10.812, 5.608, 10.666], [7.067, 6.66, 12.833], [3.817, 9.119, 13.846], [12.094, 3.643, 13.327], [13.792, 8.986, 4.035], [2.742, 6.206, 4.549], [10.498, 12.069, 9.573], [6.864, 12.502, 5.774], [6.728, 11.629, 1.713], [9.446, 8.703, 4.396], [13.013, 6.69, 4.393], [0.631, 5.593, 5.832], [11.778, 11.51, 5.555], [11.918, 0.626, 7.463], [5.686, 4.249, 5.69], [2.056, 2.596, 9.192], [3.72, 10.26, 11.622], [3.725, 13.765, 10.796], [7.33, 1.649, 3.381], [8.298, 1.968, 6.932], [7.144, 5.232, 9.483], [8.95, 1.845, 1.46], [10.023, 7.276, 9.049], [5.643, 13.919, 2.812], [4.26, 1.117, 6.491], [3.901, 4.736, 0.647]], "Se": [[8.504, 0.13, 5.133], [8.668, 10.306, 13.659], [5.638, 6.466, 10.933], [7.775, 3.696, 4.613], [6.103, 3.78, 1.53], [1.57, 8.448, 0.335], [10.902, 4.279, 7.11], [11.337, 1.6, 12.183], [4.24, 10.804, 1.538], [3.953, 2.864, 4.863], [12.12, 13.851, 5.277], [9.082, 9.126, 10.219], [2.388, 4.919, 2.564], [13.895, 11.586, 12.054], [7.668, 0.925, 13.715], [12.87, 12.789, 8.74]], "Te": [[2.292, 8.59, 3.556], [0.734, 5.314, 12.024], [2.093, 8.861, 10.117], [8.079, 6.624, 7.464], [12.4, 8.698, 11.71], [0.259, 3.087, 5.092], [0.718, 12.382, 2.67], [9.738, 0.631, 8.926], [3.693, 0.736, 1.316], [10.809, 0.183, 2.021], [12.831, 6.023, 1.907], [13.904, 2.731, 1.083], [11.972, 8.142, 7.512], [5.234, 6.701, 5.103], [3.627, 9.553, 7.398], [7.032, 10.274, 4.343], [6.407, 12.899, 10.58], [5.379, 7.204, 0.769], [9.819, 10.893, 7.138], [3.185, 4.839, 8.522], [10.784, 10.892, 3.21], [8.744, 7.309, 2.26]]}}, "run_times": ["melt and quench on a learned NEP in LAMMPS, and an anneal on PET-MAD-S 1.6, 6 runs (98 to 102 atoms): 881 to 931 s each on 4 vCPUs (Intel Xeon).", "r²SCAN+rVV10 relaxation in VASP, 6 runs (98 to 102 atoms): 611 to 995 s each on 16 vCPUs (AMD EPYC, Intel Xeon).", "r²SCAN response to a field in VASP, 3 runs (98 to 102 atoms): 2,095 to 3,374 s each on 16 vCPUs (AMD EPYC).", "r²SCAN+rVV10 force constants in VASP, 3 runs (98 to 102 atoms): 565 to 626 s each on 16 vCPUs (AMD EPYC).", "r²SCAN+rVV10 elastic constants in VASP, 6 runs (98 to 102 atoms): 564 to 1,368 s each on 16 vCPUs (AMD EPYC, Intel Xeon).", "HSE06 levels in VASP, 4 runs (98 to 102 atoms): 124 to 170 s each on 16 vCPUs (AMD EPYC, Intel Xeon).", "r²SCAN optical spectrum in VASP, 4 runs (98 to 102 atoms): 361 to 658 s each on 16 vCPUs (AMD EPYC, Intel Xeon).", "r²SCAN response to a field in VASP, with no result: 66 s on 16 vCPUs (Intel Xeon)."]}